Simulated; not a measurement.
{"formula": "C14H16N2S4", "space_group": "C2/c", "property": "band gap", "method": {"name": "HSE06, without phonons or spin–orbit coupling, but for the values that name the coupling", "program": "dft", "known_error": "In our tests on crystals of molecules or rare-gas atoms, HSE06's gap was 2 to 4.6 eV narrower than our G₀W₀'s and 3.8 narrower than one measured band gap, though 0.3 above one edge of absorption."}, "notes": ["HSE06's band edges were sought on its k-mesh, at points where the ground state's bands lie at or near their edges, and where its own levels pointed to a narrower gap. So a place that symmetry doesn't fix is usually taken from those bands, and is only rough.", "Coordinates of k are in the reciprocal axes of the conventional cell."], "structure": {"cell": {"a": 23.525, "b": 7.171, "c": 8.716, "beta": 94.15}, "sites": [["C", "4e", 0, 0.0552, 0.25], ["C", "4e", 0, 0.6675, 0.25], ["C", "8f", 0.0384, 0.2354, 0.8486], ["C", "8f", 0.039, 0.041, 0.8487], ["C", "8f", 0.0809, 0.0622, 0.4549], ["C", "8f", 0.1326, 0.4912, 0.6412], ["C", "8f", 0.1551, 0.2432, 0.2713], ["C", "8f", 0.1865, 0.4535, 0.064], ["H", "4e", 0, 0.2063, 0.25], ["H", "4e", 0, 0.5164, 0.25], ["H", "8f", 0.0684, 0.3106, 0.9263], ["H", "8f", 0.0693, 0.2082, 0.4651], ["H", "8f", 0.0843, -0.0009, 0.5691], ["H", "8f", 0.0986, 0.4542, 0.5548], ["H", "8f", 0.1404, 0.3681, 0.7147], ["H", "8f", 0.177, 0.3841, 0.9537], ["H", "8f", 0.2148, 0.4291, 0.5466], ["N", "8f", 0.114, 0.6453, 0.7355], ["S", "8f", 0.1538, 0.0537, 0.396], ["S", "8f", 0.222, 0.2859, 0.1953]], "relaxed_in": "r²SCAN+rVV10", "starting_structure": "a measured one from the Crystallography Open Database"}, "values": {"band_gap_eV": 4.39, "gap_type": "indirect, but nearly direct", "valence_top_at": "zone-boundary point k = (1, 0, 0)", "conduction_bottom_at": "near k = (0.83, 0, 0.28)", "least_direct_gap_eV": 4.41, "least_direct_gap_at": "near k = (0.82, 0, 0.22)", "band_gap_with_spin_orbit_eV": 4.39}, "ground_state": {"method": "r²SCAN+rVV10", "program": "dft", "energy_above_hull_meV_per_atom": 184, "band_gap_eV": 3.47, "magnetic_order": "none"}, "notes_on_the_results": {"notes": ["At their nearest, the two edges' k-points lie 0.20 Å⁻¹ apart.", "Spin–orbit coupling doesn't change the gap in r²SCAN on this structure, and so is taken not to change HSE06's.", "The remaining notes are on the crystal's structure and ground state.", "Its volume ends 8% smaller than in the measured structure from which it began. The calculation leaves out thermal and zero-point expansion."]}, "run_times": {"this_property": ["HSE06 single point with band energies (72 atoms, 9 k-points, bands at 7 k-points): 29 s on 16 vCPUs (AMD EPYC).", "r²SCAN single point, 2 runs (72 atoms): 10 s (64 k-points) and 13 s (15 k-points) on 16 vCPUs.", "r²SCAN single point with band energies, 2 runs (72 atoms, 15 k-points): 12 s (bands at 42 k-points) and 27 s (bands at 22 k-points) on 16 vCPUs.", "r²SCAN+SOC single point with band energies (72 atoms, 15 k-points, with a search for the band edges over many further k-points): 32 s on 16 vCPUs (Intel Xeon).", "Together these used 33 vCPU-minutes.", "Of these, the runs added for a study of the band edges with spin–orbit coupling (methods run: r²SCAN, r²SCAN+SOC) used 25 vCPU-minutes.", "A calculation may also rest on runs that weren't added for it."]}}